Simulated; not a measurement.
{"formula": "CsCaMnCl5", "space_group": "C2/c", "property": "refractive index and optical absorption", "method": {"name": "r²SCAN+U+rVV10 by independent particles, moved to HSE06's gap, without excitons, local fields, phonons or spin–orbit coupling", "program": "dft", "known_error": "We have no test on magnets, and in our tests on 54 other crystals with direct gaps over 1.2 eV, it missed the refractive index measured below the gap by 3% on average."}, "notes": ["In a magnet one shift for all transitions is crude, and those within an ion's own shell, which colour many such crystals, are missing.", "The onsets share the error of HSE06's gap. We have no test on such salts of divalent manganese, and in our tests on ten ionic halides without moments, to which it gave 4 to 6 eV, HSE06 was 1.1 to 2.6 eV narrower than the measured band gap.", "The remaining notes are on the crystal's structure and ground state.", "In our tests on five chlorides and bromides, the gap in r²SCAN with a U was up to 1.5 eV too narrow.", "r²SCAN+U+rVV10 can choose the wrong magnetic order, or give one to a crystal that really has none."], "caution": "The crystal's structure or ground state is in some doubt; see the notes after the results.", "values": {"refractive_index_at_long_wavelengths": 1.63, "electronic_permittivity": 2.66, "refractive_index_at_589_nm": 1.65, "refractive_index_at_589_nm_by_polarisation": {"at 3° from a": 1.64, "along b": 1.66, "nearly perpendicular to the ab plane": 1.66}, "birefringence_at_long_wavelengths": 0.019, "birefringence_at_589_nm": 0.021, "abbe_number": 44, "onset_of_direct_absorption_at_1_per_μm_eV": 5.92, "onset_above_band_gap_eV": 0.21, "onset_of_direct_absorption_at_10_per_μm_eV": 6.72, "direct_absorption_at_589_nm_per_μm": 0, "efficiency_of_an_ideal_solar_cell_0.5_μm_thick_by_direct_absorption_percent": 0.0}, "structure": {"cell": {"a": 9.048, "b": 12.349, "c": 9.78, "beta": 112.01}, "sites": [["Cs", "4e", 0, 0.3455, 0.25], ["Ca", "4a", 0, 0, 0], ["Mn", "4e", 0, 0.6874, 0.25], ["Cl", "4e", 0, 0.0755, 0.25], ["Cl", "8f", 0.1054, 0.2051, 0.6069], ["Cl", "8f", 0.1889, 0.4227, 0.9349]], "relaxed_in": "r²SCAN+U+rVV10 (U = 1.7 eV on Mn)", "starting_structure": "a calculated one from the Alexandria database"}, "ground_state": {"method": "r²SCAN+U+rVV10", "program": "dft", "energy_above_hull_meV_per_atom": 73, "magnetic_order": "ferromagnetic", "kind_of_order_is_decided_in_this_method": false}, "notes_on_the_results": {"notes": ["Every transition is moved up by 0.85 eV, which makes the least direct gap 5.71 eV, as in HSE06. That is also its band gap.", "The transition across r²SCAN+U+rVV10's least direct gap, at Γ, is allowed: its Kane energy 2|p|²/m is 1.25 eV, as a mean over polarisations.", "Some polarisation reaches 1 per μm at 5.78 eV, and at 6.00 eV all of them do, a spread of 0.22 eV. The first polarisation lies at 10° from a and the last along c, 79° apart.", "Up to 13 eV, the mean ε₂, smoothed by 0.1 eV, has peaks of 2.0 at 7.2 eV, 2.9 at 8.4 eV and 3.4 at 9.2 eV.", "The remaining notes are on the crystal's structure and ground state.", "The magnetic order is undecided, since the lowest states are too close to rank with confidence.", "The gap depends on the order: in r²SCAN+U+rVV10 and on the same k-points, another state, with opposed spins and no net moment, has a gap that is 0.26 eV wider."]}, "run_times": {"this_property": ["HSE06 single point with band energies (16 atoms, 12 k-points, bands at 5 k-points, spin-polarised): 40 s on 16 vCPUs (AMD EPYC).", "r²SCAN+U+rVV10 single point with independent-particle optics (16 atoms, 84 k-points, 182 bands, k·p interpolation between the k-points, spin-polarised): 2.0 min on 16 vCPUs (AMD EPYC).", "r²SCAN+U+rVV10 single point with independent-particle optics (16 atoms, 84 k-points, 1 k-point for the optics, 68 empty bands, spin-polarised): 29 s on 16 vCPUs (AMD EPYC).", "Together these used 50 vCPU-minutes."]}}